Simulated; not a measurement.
{"formula": "C7H10N6O8", "space_group": "C2/c", "property": "orbital make-up of the electronic states", "method": {"name": "r²SCAN+rVV10, with Löwdin's projections of the states", "program": "our DFT code", "known_error": "In our tests on 61 crystals, our DFT code and VASP agreed within 0.05 eV on a centre and 1 point on a share nine times in ten, but another choice of orbitals often changes a share by 10 to 60% of itself, and typically moves a centre by 0.1 eV, or by 0.3 for an early metal's d and 0.7 for a metal's p."}, "notes": ["Our DFT code projects the states on free atoms' orbitals, made orthogonal by Löwdin's method, and our own script averages over energy, so counts and shares are approximate.", "A shell's centre is the mean energy of the middle 80% of its filled states, over all its element's atoms, and its marks are the means around their 10% and 90% points. Its count includes its share of the bonds, so a formally empty shell has one too.", "Energies are from the valence-band top, and states are counted down to −12 eV. A shell may have gaps between its marks, so its centre is a mean and needn't be a level. Weight in a distant band can pull a mark far out, and the centre too.", "The shares of the highest filled and the lowest empty state are means over any states that are degenerate with them. Those within 0.3 eV can differ, since a flatter band nearby can outweigh that state.", "The rest of the states lies in shells that aren't named, such as most elements' outer s, or in no orbital, as between the atoms.", "The remaining notes are on the crystal's structure and ground state.", "In a crystal of molecules, the gap in r²SCAN+rVV10 was typically 35 to 45% narrower than by G₀W₀ in our tests."], "caution": "Some of these results are doubtful; see the notes after them.", "values": {"filled_shells": {"C 2p": {"electrons_per_atom": 1.8, "centre_eV": -6.41, "lower_mark_eV": -10.8, "upper_mark_eV": -3.5}, "H 1s": {"electrons_per_atom": 0.5, "centre_eV": -7.7, "lower_mark_eV": -10.4, "upper_mark_eV": -5.0}, "O 2p": {"electrons_per_atom": 4.7, "centre_eV": -3.4, "lower_mark_eV": -7.6, "upper_mark_eV": -0.6}, "N 2p": {"electrons_per_atom": 3.8, "centre_eV": -4.98, "lower_mark_eV": -9.6, "upper_mark_eV": -0.7}}, "shares_within_0.3_eV_of_the_valence_band_top_percent": {"O 2p": 71, "N 2p": 18, "C 2p": 5, "H 1s": 1, "the rest": 5}, "shares_within_0.3_eV_of_the_conduction_band_bottom_percent": {"C 2p": 49, "O 2p": 44, "N 2p": 1, "H 1s": 1, "the rest": 4}, "shares_of_the_highest_filled_state_percent": {"O 2p": 83, "C 2p": 7, "N 2p": 4, "H 1s": 1, "the rest": 6}, "shares_of_the_lowest_empty_state_percent": {"C 2p": 51, "O 2p": 45, "N 2p": 1, "the rest": 3}}, "structure": {"cell": {"a": 20.55, "b": 8.388, "c": 6.565, "beta": 107.25}, "sites": [["C", "4e", 0, 0.1609, 0.25], ["C", "8f", 0.0531, 0.4084, 0.3686], ["C", "8f", 0.1607, 0.0948, 0.0641], ["C", "8f", 0.2249, 0.1873, 0.1889], ["H", "8f", 0.0413, 0.0573, 0.8463], ["H", "8f", 0.0978, 0.1807, 0.4466], ["H", "8f", 0.1075, 0.3948, 0.9848], ["H", "8f", 0.1475, 0.425, 0.5853], ["H", "8f", 0.256, 0.3735, 0.354], ["O", "8f", 0.1061, 0.1701, 0.9987], ["O", "8f", 0.1694, 0.0515, 0.5361], ["O", "8f", 0.2117, 0.3151, 0.2829], ["O", "8f", 0.2185, 0.3582, 0.8075], ["N", "4e", 0, 0.0055, 0.25], ["N", "4e", 0, 0.4901, 0.25], ["N", "8f", 0.0535, 0.2441, 0.3732], ["N", "8f", 0.1071, 0.4834, 0.4857]], "relaxed_in": "r²SCAN+rVV10", "starting_structure": "a measured one from the Crystallography Open Database"}, "ground_state": {"method": "r²SCAN+rVV10", "program": "our DFT code", "energy_above_hull_meV_per_atom": 73, "magnetic_order": "none"}, "notes_on_the_results": {"notes": ["What a shell has below the lowest energy that is counted, as in the 2s bands of N, O and F, is left out, so its count can be short. That limit may run through a band here, so the marks and centres of C 2p and H 1s may depend on it.", "The remaining notes are on the crystal's structure and ground state.", "Its volume ends 5% smaller than in the measured structure from which it began. The calculation leaves out thermal and zero-point expansion."]}, "run_times": {"this_property": ["Our DFT code, r²SCAN+rVV10 single point with density of states (62 atoms, 4×4×4 k-mesh, 576-point k-mesh for the density of states): 2.6 min on 16 vCPUs (Intel Xeon)."]}}